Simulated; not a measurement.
{"title": "Selective deposition: binding and first reactions of Ru(dmbd)(CO)₃ [tricarbonyl(2,3-dimethylbutadiene)ruthenium] on β-Si₃N₄(0001) with 6.0 Si–H and 6.0 NH per nm²", "notation": "A star marks what is bound to the surface. ·H marks a molecule or ligand that has taken up a hydrogen. dmbd is 2,3-dimethylbutadiene and CO is carbonyl.", "series": [{"series": "Selective deposition: Ru(dmbd)(CO)₃ [tricarbonyl(2,3-dimethylbutadiene)ruthenium] on each surface", "what_changes": "the surface"}, {"series": "Selective deposition: each precursor on β-Si₃N₄(0001) with 6.0 Si–H and 6.0 NH per nm²", "what_changes": "the precursor"}], "method": {"slab": "The slab was cut from the bulk crystal, with five atomic planes. Its lowest layers are held at the bulk's places, and their cut bonds are capped with H. Its top was annealed with the learned potential PET-MAD-S 1.6, and r²SCAN+rVV10 then chose among several forms. For this record DFT relaxed all but the 60 held atoms of the slab's 141 (Si₄₅N₆₀H₃₆), in a periodic cell of 13.16 by 13.16 Å at 120° (1.50 nm²) that is 30 Å high.", "dft": "Plane-wave PAW DFT, with a cutoff of 540 eV (around which the plane waves fade out), the Γ point alone, Gaussian smearing of 0.01 eV and a dipole correction. Each gas is one molecule in a box, at the same cutoff. Structures were converged on r²SCAN+rVV10's own forces, to 0.03 eV/Å unless a doubt says otherwise, by our optimiser, in which a learned potential only chooses the next point. Each energy is then a single point with a search for lower electronic states, magnetic ones included. The values in HSE06-D3(BJ), optB88-vdW, rev-vdW-DF2 and ωB97M-V are such single points on r²SCAN+rVV10's structures, and not those methods' own minima or saddles.", "search_for_poses": "Poses of the whole molecule were proposed by the learned potential PET-MAD-S 1.6.0 and another learned potential, from 240 starts and by brief heating. DFT relaxed 7 of the lowest. The bound state is the lowest that stayed whole, of those and of the reactions' own starts, and a lower one may exist.", "search_for_reactions": "The sorts of reaction were chosen by rule, from the molecule's groups and the face's sites. Each was searched with the potential PET-MAD (PET-MAD-S 1.6, learned from r²SCAN without spin), with D3(BJ) added, from many docked starts at a few sites of each kind and from the lowest poses, by climbing from half-made bonds and by driving them. A second search with a learned potential proposed further paths. DFT followed the likeliest paths of the likeliest sorts, going by their tops and by how firmly their products are held. A product is its own path's, and a lower one may lie at another site. A saddle has a negative curvature in DFT, and was followed down on both sides. No barrier was searched for between the gas, the bound state and a path's own start. A lower path, or another reaction altogether, may exist.", "warnings": "The optimiser's points go through the program's interface for dynamics, which can warn of a trajectory's energy whenever the search jumps to an unrelated structure. A real change of electronic state at a given structure shows against its single point, and is then listed as a doubt.", "states": "All of these are r²SCAN+rVV10's, unless a key names another method. An atom's number is its place in the cell, and a bonded neighbour is any atom within about 1.3 times the sum of the covalent radii, which at a saddle can be a mere contact. Energies count from the surface before the step, with any arriving gas far away. An imaginary wavenumber is from DFT's curvature along a direction that the optimiser's model gave, so its size is a lower limit. A slab's gap and edges are those of the whole thin slab at its k-points, surface states and underside included, so they aren't the material's own. Where a molecule has no bound empty level, its LUMO is a state of its box. The dipole is the whole cell's, and is positive where its positive end is on top. Lists of vibrations hold the other atoms still, and so can give a smaller imaginary one. Positions are those of the molecule and the atoms that hold it, with the vacuum along +z."}, "known_errors": ["This method's transition states missed our check against measurements: r²SCAN+rVV10 put 18 of 19, mostly of small molecules on silicon and metals, lower against the gas than experiments do, and was off by 0.38 eV on average (76% of their mean size, or 3.7 decades in a rate at 250 °C), and rev-vdW-DF2 by 0.30 eV (59%). A second check judged r²SCAN+rVV10's mean errors by pass marks that we fixed beforehand. Its measurements are mostly of small molecules, and its desorptions mostly of weakly bound ones, near 200 K. The 55 free-energy barriers to desorption from metals were 22% off, mostly too high, which passes, but is no better than guessing one value for all (rev-vdW-DF2 was 30% off, mostly too low, and misses). Without Au and Ag r²SCAN+rVV10's error is 32%, which would miss. The 31 on bare oxides and graphite were 18% off, which passes (rev-vdW-DF2 was 29% off, and misses). The 20 prefactors of desorption were 1.5 decades off, mostly too high, which only just passes, but is no better than guessing one value for all. The 16 free-energy barriers to a first reaction on metals were 26% off, mostly too low, which misses (rev-vdW-DF2 was 26% off, mostly too low, and misses). The 14 free-energy barriers to a layer's decomposition on metals were 51% off, mostly too high, which misses, and is no better than guessing one value for all (rev-vdW-DF2 was 50% off, and misses). The worst was four times too high, in a perfect layer that left its fragments no free site, and 3 more layers gave no value. The 10 chances that a precursor reacts at a collision were 4.2 decades off, too high in 8, which misses, and is no better than guessing one value for all (rev-vdW-DF2 was 4.0 decades off, too high in 8, and misses). About half of those references are our estimates from the dose that saturates a face, whereas the calculation is for its best site. The 12 chances that H₂ or CH₄ reacts at a collision with a metal were 1.6 decades off, too high in 12, which passes (rev-vdW-DF2 was 1.0 decades off, too high in 10, and passes). The 43 full layers' densities were 27% off, which misses. On metals the outcome was right for 42 of 43 molecules that react on heating, and 18 of 27 that leave whole, which misses. Another 5 of its slowest cases hadn't ended. No rate was checked for a precursor of Mo, Ru or Hf, on a native oxide, or for any precursor on a layer.", "In r²SCAN+rVV10, 39 bound states moved by 0.02 eV on average (1% of the binding), and by 0.2 eV at most. The tops of 34 fastest reactions moved by 0.11 eV (11% of the barrier): four were lower by 0.1 to 0.5 eV, and three were higher, the worst by 0.8 and 1.2 eV. Once a slower reaction's top fell by 0.5 eV, which made it the fastest. Both searches share their potentials and their rules for sites, so they can miss the same path.", "Outside the rates, energies are electronic ones, extrapolated to no smearing, with no zero-point, thermal or entropy terms and no spin–orbit coupling. They hold for this slab and coverage, and the slab's size wasn't varied for this case.", "The face is one ideal slab, without steps, defects or impurities other than any that its description names, and it carries one such molecule in each cell.", "These are calculated steps on ideal slabs, and no forecast of whether or where a film grows, even where the methods agree. A rule that we built on such steps called 22 of 50 published cases of selective deposition rightly (44%), where always saying “no selectivity” gets 25."], "doubts": ["The crystal's own narrow channels run straight through the slab, to its held back.", "Some of these results are doubtful; see the notes after them."], "binding": {"value": {"quantity": "adsorption energy, which is negative where it binds. With its sign turned it's the barrier to desorption, if none lies in the way of adsorption", "eV": {"r²SCAN+rVV10": -0.63, "HSE06-D3(BJ)": -0.73, "optB88-vdW": -0.76, "rev-vdW-DF2": -0.54, "ωB97M-V": -0.71}, "agreement": "The slab's 5 methods with dispersion agree on the sign, and span 0.22 eV, or 35% of r²SCAN+rVV10's value."}, "relaxed_poses_above_the_lowest_in_r²SCAN+rVV10_eV": "0.00, 0.00, 0.01, 0.01, 0.01, 0.03, 0.11. These are the relaxations' own energies, before any search for a lower magnetic state.", "held_by": "no bond or hydrogen bond, going by distances", "shortest_distances_Å": {"its O to the face's H": 2.41}, "states": {"the surface alone": {"bonded_neighbours_Å": {"Si88": "H136 1.48, N100 1.71, N94 1.73, N82 1.73", "H131": "N98 1.01"}, "bader_charges_e": {"Si88": 3.13, "H131": 0.39}, "gap_eV": {"r²SCAN+rVV10": 4.58, "HSE06-D3(BJ)": 4.99}, "band_edges_from_the_vacuum_eV": {"r²SCAN+rVV10": {"highest_filled": -5.17, "lowest_empty": -0.59}, "HSE06-D3(BJ)": {"highest_filled": -5.73, "lowest_empty": -0.74}}, "dipole_e_Å": -0.03}, "the free molecule": {"bonded_neighbours_Å": {"Ru142": "C161 1.91, C159 1.91, C163 1.91, C148 2.20, C143 2.20, C146 2.21, C144 2.21", "H154": "C147 1.09", "O162": "C161 1.15"}, "bader_charges_e": {"Ru142": 0.87, "H154": 0.01, "O162": -1.19}, "homo_lumo_gap_eV": {"r²SCAN+rVV10": 4.22, "HSE06-D3(BJ)": 5.02}}, "the bound molecule": {"bonded_neighbours_Å": {"Si88": "H136 1.48, N100 1.71, N82 1.73, N94 1.73", "H131": "N98 1.01", "Ru142": "C161 1.90, C163 1.91, C159 1.92, C148 2.20, C143 2.20, C144 2.23, C146 2.24", "H154": "C147 1.09", "O162": "C161 1.15"}, "bader_charges_e": {"Si88": 3.13, "H131": 0.4, "Ru142": 0.87, "H154": 0.02, "O162": -1.22, "sum over the atoms from the gas": -0.02}, "gap_eV": {"r²SCAN+rVV10": 3.38, "HSE06-D3(BJ)": 4.39}, "dipole_e_Å": 0.07}}, "vibrations": {"method": "r²SCAN+rVV10, harmonic, with imaginary wavenumbers written as negative", "moving_atoms": "C9H10O3Ru", "zero_point_energy_less_the_reactants_eV": 0.02, "wavenumbers_per_cm": [3191, 3190, 3125, 3117, 3112, 3109, 3085, 3083, 3012, 3009, 2094, 2041, 1991, 1510, 1505, 1492, 1488, 1469, 1465, 1438, 1404, 1397, 1351, 1276, 1205, 1047, 1045, 1027, 1007, 1006, 949, 935, 926, 825, 795, 729, 622, 589, 571, 538, 513, 508, 493, 478, 463, 458, 450, 446, 433, 400, 387, 358, 341, 206, 200, 179, 174, 107, 99, 92, 86, 84, 68, 53, 48, 33, 31, 17, 13]}, "positions_Å": "N82 4.39 4.82 11.53; Si88 3.90 4.06 13.00; N94 2.20 3.80 13.17; N98 6.43 6.17 12.96; N100 4.60 2.49 12.95; H131 5.98 6.53 13.78; H136 4.37 4.85 14.15; Ru142 2.29 6.47 17.37; C143 0.94 5.31 18.66; C144 1.50 4.41 17.70; C145 0.62 3.61 16.77; C146 2.92 4.34 17.65; C147 3.65 3.45 16.69; C148 3.63 5.19 18.56; H149 -0.13 5.47 18.61; H150 1.33 5.33 19.67; H151 -0.35 4.10 16.66; H152 1.06 3.48 15.79; H153 0.44 2.62 17.21; H154 3.11 3.30 15.75; H155 3.79 2.47 17.16; H156 4.64 3.84 16.47; H157 4.70 5.26 18.42; H158 3.32 5.25 19.60; C159 0.82 7.10 16.30; O160 -0.11 7.48 15.76; C161 3.63 7.03 16.14; O162 4.45 7.41 15.43; C163 2.40 7.97 18.53; O164 2.47 8.83 19.28"}, "reactions": [{"sort": "loss of its CO to the gas", "equation": "Ru(dmbd)(CO)₃ → Ru(dmbd)(CO)₂* + CO", "reacting_bonds": {"where_the_path's_search_began": "at an NH bonded to two Si", "bonds_to_form": ["Ru142–N97"], "bonds_to_break": ["Ru142–C159"]}, "outcome": "Two saddles were found on the path.", "values": [{"quantity": "barrier, from the bound molecule to the highest saddle", "eV": {"r²SCAN+rVV10": 2.4, "HSE06-D3(BJ)": 2.18, "optB88-vdW": 2.25, "rev-vdW-DF2": 2.36, "ωB97M-V": 2.33}, "agreement": "The slab's 5 methods with dispersion span 0.22 eV, or 9% of r²SCAN+rVV10's value."}, {"quantity": "energy of the highest saddle, from the reactants apart", "eV": {"r²SCAN+rVV10": 1.77, "HSE06-D3(BJ)": 1.45, "optB88-vdW": 1.49, "rev-vdW-DF2": 1.82, "ωB97M-V": 1.62}, "agreement": "The slab's 5 methods with dispersion agree on the sign, and span 0.37 eV, or 21% of r²SCAN+rVV10's value."}, {"quantity": "reaction energy with all the products on the surface, from the reactants apart", "eV": {"r²SCAN+rVV10": 1.35, "HSE06-D3(BJ)": 1.03, "optB88-vdW": 1.14, "rev-vdW-DF2": 1.44, "ωB97M-V": 1.03}, "agreement": "The slab's 5 methods with dispersion agree on the sign, and span 0.41 eV, or 30% of r²SCAN+rVV10's value."}, {"quantity": "reaction energy with the by-product in the gas, from the reactants apart", "eV": {"r²SCAN+rVV10": 1.51, "HSE06-D3(BJ)": 1.21, "optB88-vdW": 1.33, "rev-vdW-DF2": 1.58, "ωB97M-V": 1.2}, "agreement": "The slab's 5 methods with dispersion agree on the sign, and span 0.38 eV, or 25% of r²SCAN+rVV10's value."}, {"quantity": "desorption energy of the by-product, which includes the surface's relaxation afterwards, with no barrier searched for", "eV": {"r²SCAN+rVV10": 0.16, "HSE06-D3(BJ)": 0.17, "optB88-vdW": 0.19, "rev-vdW-DF2": 0.13, "ωB97M-V": 0.17}, "agreement": "The slab's 5 methods with dispersion agree on the sign, and span 0.06 eV, or 38% of r²SCAN+rVV10's value."}], "notes": ["HSE06-D3(BJ)'s values are less sure, since the program warned of saddle 1 (dispersion reference change)."], "states": [{"state": "the path's start", "is": "a minimum", "energy_eV": -0.61, "lengths_Å": {"Ru142–N97": 5.38, "Ru142–C159": 1.91}, "bonded_neighbours_Å": {"N97": "H130 1.01, Si86 1.72, Si70 1.72", "Ru142": "C161 1.90, C159 1.91, C163 1.91, C143 2.20, C148 2.20, C144 2.22, C146 2.22", "C159": "O160 1.15, Ru142 1.91"}, "bader_charges_e": {"N97": -2.0, "Ru142": 0.87, "C159": 0.99, "sum over the atoms from the gas": -0.02}, "gap_eV": {"r²SCAN+rVV10": 3.48, "HSE06-D3(BJ)": 4.48}, "dipole_e_Å": -0.03}, {"state": "saddle 1", "is": "a saddle", "energy_eV": 0.83, "lengths_Å": {"Ru142–N97": 4.44, "Ru142–C159": 1.95}, "angles_deg": {"C159–Ru142–N97": 119}, "imaginary_wavenumber_per_cm": 66, "bonded_neighbours_Å": {"N97": "H130 1.01, Si86 1.72, Si70 1.72", "Ru142": "C163 1.82, C161 1.93, C159 1.95, C148 2.16, C143 2.16", "C159": "O160 1.14, Ru142 1.95"}, "bader_charges_e": {"N97": -1.99, "Ru142": 0.93, "C159": 1.0}, "gap_eV": {"r²SCAN+rVV10": 2.22, "HSE06-D3(BJ)": 2.96}, "dipole_e_Å": -0.3, "other_bonds_since_the_reactants": "Ru142–C144 and Ru142–C146 parted"}, {"state": "intermediate 1", "is": "a minimum", "energy_eV": 0.24, "lengths_Å": {"Ru142–N97": 3.99, "Ru142–C159": 1.94}, "other_bonds_since_the_reactants": "H138–Ru142 formed, and Ru142–C144 and Ru142–C146 parted"}, {"state": "saddle 2", "is": "a saddle", "energy_eV": 1.77, "lengths_Å": {"Ru142–N97": 3.02, "Ru142–C159": 2.82}, "angles_deg": {"C159–Ru142–N97": 122}, "imaginary_wavenumber_per_cm": 128, "bonded_neighbours_Å": {"N97": "H130 1.02, Si70 1.74, Si86 1.74", "Ru142": "C163 1.80, C161 1.92, C148 2.09, C143 2.13, H138 2.00", "C159": "O160 1.13"}, "bader_charges_e": {"N97": -1.97, "Ru142": 0.84, "C159": 1.14}, "gap_eV": {"r²SCAN+rVV10": 2.48, "HSE06-D3(BJ)": 3.32}, "dipole_e_Å": -0.64, "other_bonds_since_the_reactants": "H138–Ru142 formed, and Ru142–C144 and Ru142–C146 parted"}, {"state": "the path's end", "is": "a minimum", "energy_eV": 1.35, "lengths_Å": {"Ru142–N97": 2.42, "Ru142–C159": 4.0}, "bonded_neighbours_Å": {"N97": "H130 1.02, Si86 1.77, Si70 1.77, Ru142 2.42", "Ru142": "H138 1.80, C163 1.81, C161 1.90, C148 2.11, C143 2.14, N97 2.42", "C159": "O160 1.13"}, "bader_charges_e": {"N97": -1.94, "Ru142": 0.86, "C159": 1.2}, "gap_eV": {"r²SCAN+rVV10": 3.02, "HSE06-D3(BJ)": 3.9}, "dipole_e_Å": -0.75, "other_bonds_since_the_reactants": "H138–Ru142 formed, and Ru142–C144 and Ru142–C146 parted"}, {"state": "the surface after the step", "is": "a minimum", "lengths_Å": {"Ru142–N97": 2.42}, "bonded_neighbours_Å": {"N97": "H130 1.02, Si86 1.77, Si70 1.77, Ru142 2.42", "Ru142": "H138 1.79, C163 1.82, C161 1.90, C148 2.12, C143 2.14, N97 2.42"}, "bader_charges_e": {"N97": -1.94, "Ru142": 0.85}, "gap_eV": {"r²SCAN+rVV10": 3.16, "HSE06-D3(BJ)": 4.0}, "band_edges_from_the_vacuum_eV": {"r²SCAN+rVV10": {"highest_filled": -5.38, "lowest_empty": -2.22}, "HSE06-D3(BJ)": {"highest_filled": -5.83, "lowest_empty": -1.83}}, "dipole_e_Å": -0.78, "other_bonds_since_the_reactants": "H138–Ru142 formed, and Ru142–C144 and Ru142–C146 parted"}, {"state": "the leaving gas", "is": "a molecule of CO", "bonded_neighbours_Å": {"C159": "O160 1.13"}, "bader_charges_e": {"C159": 1.21}, "homo_lumo_gap_eV": {"r²SCAN+rVV10": 7.82, "HSE06-D3(BJ)": 9.19}}], "vibrations_at_its_top": {"method": "r²SCAN+rVV10, harmonic, with imaginary wavenumbers written as negative", "moving_atoms": "C9H11O3Ru", "zero_point_energy_less_the_reactants_eV": -0.11, "wavenumbers_per_cm": [3108, 3099, 3037, 3035, 3011, 2995, 2991, 2980, 2946, 2939, 2139, 2134, 2047, 1972, 1717, 1482, 1474, 1468, 1463, 1437, 1417, 1397, 1382, 1279, 1188, 1165, 1132, 1115, 1103, 1061, 1024, 982, 977, 922, 858, 763, 723, 709, 696, 658, 626, 587, 564, 542, 522, 497, 487, 464, 439, 332, 316, 299, 279, 258, 212, 167, 145, 135, 121, 108, 101, 91, 84, 81, 70, 64, 56, 44, 32, 31, 7, -138]}, "positions_Å": {"saddle 2": "Si70 -1.16 10.01 11.57; Si86 1.56 9.79 13.01; N97 -0.17 9.98 13.00; H130 -0.49 10.71 13.63; H138 -2.22 8.67 14.12; Ru142 -1.33 9.43 15.73; C143 -0.33 7.56 15.88; C144 1.02 7.72 16.52; C145 1.77 6.47 16.84; C146 1.46 8.97 16.72; C147 2.80 9.38 17.23; C148 0.55 10.10 16.35; H149 -0.20 7.30 14.82; H150 -0.90 6.74 16.33; H151 1.90 5.84 15.94; H152 2.75 6.64 17.27; H153 1.20 5.85 17.54; H154 3.46 8.54 17.45; H155 2.71 9.99 18.14; H156 3.31 10.02 16.49; H157 0.94 10.67 15.49; H158 0.49 10.84 17.16; C159 -4.01 8.64 16.09; O160 -4.55 8.21 16.99; C161 -1.96 11.24 15.67; O162 -2.23 12.36 15.81; C163 -1.65 9.27 17.49; O164 -1.83 9.16 18.63", "the surface after the step": "Si70 -1.16 10.00 11.58; Si86 1.59 9.79 13.01; N97 -0.17 10.00 13.04; H130 -0.37 10.90 13.48; H138 -2.46 8.64 14.23; Ru142 -1.18 9.45 15.17; C143 -0.08 7.63 15.41; C144 1.08 7.82 16.34; C145 1.83 6.58 16.74; C146 1.37 9.07 16.73; C147 2.53 9.49 17.57; C148 0.48 10.18 16.26; H149 0.27 7.38 14.40; H150 -0.70 6.78 15.73; H151 2.19 6.03 15.86; H152 2.68 6.77 17.39; H153 1.16 5.88 17.26; H154 3.19 8.66 17.86; H155 2.19 9.98 18.49; H156 3.14 10.23 17.04; H157 1.04 10.86 15.59; H158 0.17 10.81 17.10; C161 -1.96 11.18 15.31; O162 -2.36 12.21 15.66; C163 -1.90 8.95 16.76; O164 -2.34 8.61 17.77"}}, {"sort": "addition of the face's Si–H to its dmbd ligand and its Ru", "equation": "Si–H* + Ru(dmbd)(CO)₃ → Si–Ru(CO)₃(dmbd·H)*", "reacting_bonds": {"where_the_path's_search_began": "at a SiH bonded to three N, with that group's own hydrogen", "bonds_to_form": ["H139–C143", "Ru142–Si91"], "bonds_to_break": ["Si91–H139"], "bonds_free_to_break_or_stay": ["Ru142–C143"]}, "outcome": "Two saddles were found on the path.", "values": [{"quantity": "barrier, from the bound molecule to the highest saddle", "eV": {"r²SCAN+rVV10": 2.03, "HSE06-D3(BJ)": 1.86, "optB88-vdW": 2.04, "rev-vdW-DF2": 2.0, "ωB97M-V": 2.02}, "agreement": "The slab's 5 methods with dispersion span 0.18 eV, or 9% of r²SCAN+rVV10's value."}, {"quantity": "energy of the highest saddle, from the reactants apart", "eV": {"r²SCAN+rVV10": 1.4, "HSE06-D3(BJ)": 1.13, "optB88-vdW": 1.28, "rev-vdW-DF2": 1.46, "ωB97M-V": 1.31}, "agreement": "The slab's 5 methods with dispersion agree on the sign, and span 0.33 eV, or 24% of r²SCAN+rVV10's value."}, {"quantity": "reaction energy with all the products on the surface, from the reactants apart", "eV": {"r²SCAN+rVV10": 0.61, "HSE06-D3(BJ)": 0.38, "optB88-vdW": 0.48, "rev-vdW-DF2": 0.74, "ωB97M-V": 0.49}, "agreement": "The slab's 5 methods with dispersion agree on the sign, and span 0.36 eV, or 59% of r²SCAN+rVV10's value."}], "notes": ["HSE06-D3(BJ)'s values are less sure, since the program warned of saddle 1 and the path's end (dispersion reference change)."], "states": [{"state": "saddle 2", "is": "a saddle", "energy_eV": 1.4, "lengths_Å": {"H139–C143": 1.62, "Ru142–Si91": 2.71, "Si91–H139": 2.07, "Ru142–C143": 2.25}, "angles_deg": {"Si91–H139–C143": 158, "Ru142–C143–H139": 46, "H139–Si91–Ru142": 37, "C143–Ru142–Si91": 93}, "imaginary_wavenumber_per_cm": 1047, "bonded_neighbours_Å": {"Si91": "N104 1.73, N94 1.74, N76 1.76, Ru142 2.71", "H139": "Ru142 1.64", "Ru142": "H139 1.64, C163 1.92, C159 1.92, C161 1.94, C148 2.20, C143 2.25, Si91 2.71", "C143": "H150 1.09, H149 1.09, C144 1.49, Ru142 2.25"}, "bader_charges_e": {"Si91": 2.56, "H139": -0.04, "Ru142": 0.75, "C143": -0.18, "sum over the atoms from the gas": -0.16}, "gap_eV": {"r²SCAN+rVV10": 3.41, "HSE06-D3(BJ)": 4.41}, "dipole_e_Å": -0.04, "other_bonds_since_the_reactants": "Ru142–C144 and Ru142–C146 parted"}, {"state": "the path's end", "is": "a minimum", "energy_eV": 0.61, "lengths_Å": {"H139–C143": 1.13, "Ru142–Si91": 2.6, "Si91–H139": 3.1, "Ru142–C143": 2.73}, "bonded_neighbours_Å": {"Si91": "N104 1.73, N94 1.75, N76 1.77, Ru142 2.60", "H139": "C143 1.13, Ru142 1.98", "Ru142": "C163 1.83, C159 1.93, C161 1.97, C148 2.18, H139 1.98, Si91 2.60", "C143": "H149 1.09, H150 1.09, H139 1.13, C144 1.50"}, "bader_charges_e": {"Si91": 2.43, "H139": -0.08, "Ru142": 0.69, "C143": 0.01, "sum over the atoms from the gas": 0.0}, "gap_eV": {"r²SCAN+rVV10": 2.25, "HSE06-D3(BJ)": 3.17}, "dipole_e_Å": 0.09, "other_bonds_since_the_reactants": "H139–Ru142 formed, and Ru142–C144 and Ru142–C146 parted"}]}, {"sort": "addition of the face's N–H to its dmbd ligand and its Ru", "equation": "N–H* + Ru(dmbd)(CO)₃ → N–Ru(CO)₃(dmbd·H)*", "reacting_bonds": {"where_the_path's_search_began": "at an NH bonded to two Si, with that group's own hydrogen", "bonds_to_form": ["H129–C143", "Ru142–N105"], "bonds_to_break": ["N105–H129"], "bonds_free_to_break_or_stay": ["Ru142–C143"]}, "outcome": "Two saddles were found on the path. The product has a lower form, which a learned potential found and DFT relaxed, and the way to it wasn't calculated. The reaction energy is that form's.", "doubts": ["Some of these results are doubtful; see the notes after them."], "values": [{"quantity": "barrier, from the bound molecule to the highest saddle", "eV": {"r²SCAN+rVV10": 3.2, "HSE06-D3(BJ)": 3.13, "optB88-vdW": 3.17, "rev-vdW-DF2": 3.16, "ωB97M-V": 3.33}, "agreement": "The slab's 5 methods with dispersion span 0.20 eV, or 6% of r²SCAN+rVV10's value."}, {"quantity": "energy of the highest saddle, from the reactants apart", "eV": {"r²SCAN+rVV10": 2.57, "HSE06-D3(BJ)": 2.4, "optB88-vdW": 2.4, "rev-vdW-DF2": 2.62, "ωB97M-V": 2.62}, "agreement": "The slab's 5 methods with dispersion agree on the sign, and span 0.22 eV, or 9% of r²SCAN+rVV10's value."}, {"quantity": "reaction energy with all the products on the surface, from the reactants apart", "eV": {"r²SCAN+rVV10": 0.38, "HSE06-D3(BJ)": 0.24, "optB88-vdW": 0.25, "rev-vdW-DF2": 0.54, "ωB97M-V": 0.38}, "agreement": "The slab's 5 methods with dispersion agree on the sign, and span 0.30 eV, or 79% of r²SCAN+rVV10's value."}], "notes": ["HSE06-D3(BJ)'s values are less sure, since the program warned of saddle 1 and the path's end (dispersion reference change)."], "states": [{"state": "saddle 2", "is": "a saddle", "energy_eV": 2.57, "lengths_Å": {"H129–C143": 1.35, "Ru142–N105": 2.59, "N105–H129": 1.52, "Ru142–C143": 2.33}, "angles_deg": {"N105–H129–C143": 173, "Ru142–C143–H129": 56, "H129–N105–Ru142": 48, "C143–Ru142–N105": 71}, "imaginary_wavenumber_per_cm": 1143, "bonded_neighbours_Å": {"N105": "Si92 1.71, Si69 1.75", "H129": "C143 1.35, Ru142 1.94", "Ru142": "C161 1.83, C163 1.89, C159 1.99, C148 2.16, C143 2.33, H129 1.94", "C143": "H149 1.10, H150 1.11, H129 1.35, C144 1.51, Ru142 2.33"}, "bader_charges_e": {"N105": -2.13, "H129": 0.29, "Ru142": 1.02, "C143": -0.31, "sum over the atoms from the gas": 0.21}, "gap_eV": {"r²SCAN+rVV10": 2.09, "HSE06-D3(BJ)": 3.07}, "dipole_e_Å": 0.04, "other_bonds_since_the_reactants": "Ru142–C144 and Ru142–C146 parted"}, {"state": "the settled product", "bonded_neighbours_Å": {"N105": "Si92 1.70, Si69 1.71, Ru142 2.18", "H129": "C143 1.09", "Ru142": "H135 1.82, C163 1.87, C161 1.88, C159 1.98, C148 2.20, N105 2.18", "C143": "H129 1.09, H149 1.09, H150 1.10, C144 1.50"}, "bader_charges_e": {"N105": -2.16, "H129": -0.01, "Ru142": 1.04, "C143": 0.02}, "gap_eV": {"r²SCAN+rVV10": 2.28, "HSE06-D3(BJ)": 3.11}, "dipole_e_Å": -0.16}], "notes_on_the_results": {"doubts": ["Another proposed path, which might be lower, came to nothing in DFT. The path has a hump, at which no saddle was found."]}}], "rates": {"about": "Rates are by transition-state theory, from each named method's energies on r²SCAN+rVV10's structures, with a value for each temperature. The spread is the range of the methods' logarithms. rev-vdW-DF2 and optB88-vdW are close kin, so their agreement shows little. Gases are ideal, with their translation, rigid rotation, symmetry number and spin. Calculated vibrations are r²SCAN+rVV10's harmonic ones, of the whole molecule and of the surface's light atoms that it engages. A small imaginary one counts as real, and any under 50 cm⁻¹ is raised to that. Estimated vibrations come from a rule of ours, which turns a gas's rigid motions into soft vibrations and is fitted to calculated ones, so their prefactors are only typical ones. On 919 calculated states, most of them outside that fit, it misses the free energy's thermal part by 12% on average (about 13-fold in a rate at 280 °C), and by far more with bulky ligands, so it's shifted to match a like calculated state where there is one. Every site is taken to cover 0.2 nm², to match the calculated one, to ignore its neighbours and to trap each molecule that strikes it while it's empty. Desorption follows from that by detailed balance. “At once” marks a constant over kT/h, about 10¹³ s⁻¹, where this theory fails and no spread is given. A reaction's rate is how fast an unreacted site is converted for good, if that were its only reaction. A product can fall back until its by-product leaves, or until a further step uses it up, which is assumed to take a second. Only the time that a site spends unreacted is counted, so a rate can exceed that step's. The rate includes the wait for a molecule, so it can't exceed the collisions, and methods that all reach that limit may still differ on the barrier. Tunnelling, other conformers and a weakly bound molecule's free gliding are left out, so the spread isn't the whole error. These are single steps on an ideal face, and not rates of growth.", "celsius": [150, 250, 350, 450], "gas_pressure_Pa": 10, "log10_collisions_with_a_site_per_second": [4.2, 4.1, 4.1, 4.1], "the_whole_molecule": {"vibrations": "calculated", "entropy_of_adsorption_J_per_mol_K_at_250_C_and_1_bar": -194, "desorption": {"log10_rate_constant_per_second": {"r²SCAN+rVV10": [11.9, "at once", "at once", "at once"], "rev-vdW-DF2": [12.9, "at once", "at once", "at once"], "optB88-vdW": [10.3, 11.8, 12.8, "at once"], "HSE06-D3(BJ)": [10.7, 12.1, 13.1, "at once"], "ωB97M-V": [10.9, 12.3, "at once", "at once"], "spread": [2.6, null, null, null]}}, "log10_share_of_sites_taken_if_it_did_not_react": {"r²SCAN+rVV10": [-7.7, -8.9, -9.8, -10.3], "rev-vdW-DF2": [-8.7, -9.8, -10.5, -11.0], "optB88-vdW": [-6.1, -7.6, -8.7, -9.4], "HSE06-D3(BJ)": [-6.5, -8.0, -8.9, -9.6], "ωB97M-V": [-6.7, -8.2, -9.1, -9.8], "spread": [2.6, 2.2, 1.8, 1.6]}}, "reactions": [{"equation": "Ru(dmbd)(CO)₃ → Ru(dmbd)(CO)₂* + CO", "vibrations": "calculated", "over_its_transition_state_from_the_bound_molecule": {"log10_prefactor_per_second_at_250_C": 14.3, "arrhenius_activation_energy_eV_at_250_C": {"r²SCAN+rVV10": 2.33, "rev-vdW-DF2": 2.29, "optB88-vdW": 2.18, "HSE06-D3(BJ)": 2.11, "ωB97M-V": 2.26}, "log10_rate_constant_per_second": {"r²SCAN+rVV10": [-13.4, -8.1, -4.5, -1.9], "rev-vdW-DF2": [-13.0, -7.8, -4.3, -1.7], "optB88-vdW": [-11.7, -6.8, -3.4, -0.9], "HSE06-D3(BJ)": [-10.9, -6.1, -2.8, -0.4], "ωB97M-V": [-12.7, -7.5, -4.0, -1.5], "spread": [2.5, 2.0, 1.7, 1.5]}}, "log10_reverse_rate_constant_per_second": {"r²SCAN+rVV10": [7.7, 8.6, 9.3, 9.7], "rev-vdW-DF2": [8.2, 9.0, 9.6, 10.0], "optB88-vdW": [8.6, 9.3, 9.8, 10.2], "HSE06-D3(BJ)": [7.7, 8.6, 9.2, 9.7], "ωB97M-V": [5.6, 6.9, 7.8, 8.5], "spread": [3.0, 2.4, 2.0, 1.7]}, "desorption_of_its_by_product": {"log10_rate_constant_per_second": {"r²SCAN+rVV10": ["at once", "at once", "at once", "at once"], "rev-vdW-DF2": ["at once", "at once", "at once", "at once"], "optB88-vdW": [12.7, 13.0, "at once", "at once"], "HSE06-D3(BJ)": [12.9, "at once", "at once", "at once"], "ωB97M-V": ["at once", "at once", "at once", "at once"]}}, "log10_chance_that_a_colliding_molecule_reacts_before_it_leaves": {"r²SCAN+rVV10": [-25.3, -21.2, -18.4, -16.4], "rev-vdW-DF2": [-25.9, -21.7, -18.8, -16.7], "optB88-vdW": [-22.0, -18.6, -16.2, -14.4], "HSE06-D3(BJ)": [-21.5, -18.2, -15.9, -14.1], "ωB97M-V": [-23.6, -19.9, -17.3, -15.4], "spread": [4.4, 3.5, 2.9, 2.6]}, "log10_rate_per_site_per_second_if_it_were_the_only_reaction": {"r²SCAN+rVV10": [-21.1, -17.1, -14.3, -12.3], "rev-vdW-DF2": [-21.7, -17.6, -14.7, -12.6], "optB88-vdW": [-17.8, -14.4, -12.1, -10.3], "HSE06-D3(BJ)": [-17.3, -14.0, -11.7, -10.1], "ωB97M-V": [-19.4, -15.7, -13.2, -11.3], "spread": [4.4, 3.6, 3.0, 2.5]}}, {"equation": "Si–H* + Ru(dmbd)(CO)₃ → Si–Ru(CO)₃(dmbd·H)*", "note": "By r²SCAN+rVV10 at 150 °C its product mostly falls back, so its rate rests on the assumed further step, and would be higher if that is quicker.", "vibrations": "calculated and estimated", "over_its_transition_state_from_the_bound_molecule": {"log10_prefactor_per_second_at_250_C": 13.3, "log10_rate_constant_per_second": {"r²SCAN+rVV10": [-10.2, -5.7, -2.7, -0.5], "rev-vdW-DF2": [-9.9, -5.4, -2.4, -0.2], "optB88-vdW": [-10.4, -5.8, -2.8, -0.5], "HSE06-D3(BJ)": [-8.2, -4.1, -1.3, 0.7], "ωB97M-V": [-10.1, -5.6, -2.6, -0.4], "spread": [2.2, 1.7, 1.5, 1.2]}}, "log10_rate_per_site_per_second_if_it_were_the_only_reaction": {"r²SCAN+rVV10": [-21.7, -20.2, -19.2, -18.4], "rev-vdW-DF2": [-23.2, -21.5, -20.2, -19.3], "optB88-vdW": [-20.2, -19.0, -18.2, -17.6], "HSE06-D3(BJ)": [-19.0, -18.1, -17.4, -16.9], "ωB97M-V": [-20.3, -19.1, -18.3, -17.6], "spread": [4.2, 3.4, 2.8, 2.4]}}, {"equation": "N–H* + Ru(dmbd)(CO)₃ → N–Ru(CO)₃(dmbd·H)*", "vibrations": "calculated and estimated", "over_its_transition_state_from_the_bound_molecule": {"log10_prefactor_per_second_at_250_C": 13.3, "log10_rate_constant_per_second": {"r²SCAN+rVV10": [-24.2, -17.0, -12.1, -8.6], "rev-vdW-DF2": [-23.7, -16.7, -11.8, -8.4], "optB88-vdW": [-23.8, -16.7, -11.9, -8.4], "HSE06-D3(BJ)": [-23.4, -16.4, -11.6, -8.2], "ωB97M-V": [-25.8, -18.3, -13.2, -9.5], "spread": [2.4, 1.9, 1.6, 1.3]}}, "log10_rate_per_site_per_second_if_it_were_the_only_reaction": {"r²SCAN+rVV10": [-31.8, -25.9, -21.9, -18.9], "rev-vdW-DF2": [-32.5, -26.5, -22.3, -19.3], "optB88-vdW": [-29.8, -24.3, -20.5, -17.8], "HSE06-D3(BJ)": [-29.9, -24.3, -20.6, -17.8], "ωB97M-V": [-32.5, -26.4, -22.3, -19.3], "spread": [2.7, 2.2, 1.8, 1.5]}}]}, "notes_on_the_results": {"doubts": ["D3's coefficients for Ru switch near these structures, by a step of about 0.13 eV for each such atom, so HSE06-D3(BJ)'s values are less sure."]}, "run_times": ["placing of the adsorbate's starts, by geometry alone: 6 s on 4 vCPUs (Intel Xeon).", "relaxations with a learned potential, and not DFT, 2 runs (164 atoms): 2 to 61 s each on one shared H100.", "anneals by molecular dynamics, and relaxations with a learned potential, and not DFT, 4 runs (162 to 164 atoms): 39 to 74 s each on one shared H100.", "search for poses with the learned potential PET-MAD-S 1.6.0 and D3 (164 atoms): 2,486 s on 16 vCPUs (AMD EPYC).", "r²SCAN+rVV10 relaxation, with the learned potential PET-MAD choosing the steps, 16 runs (141 to 164 atoms): 52 to 263 s each on 16 vCPUs (AMD EPYC, Intel Xeon).", "r²SCAN+rVV10 single point, with a search for lower electronic states, 26 runs (141 to 164 atoms): 57 to 910 s each on 16 vCPUs (AMD EPYC, Intel Xeon).", "r²SCAN+rVV10 relaxation of a molecule in the DFT code, with the learned potential PET-MAD choosing the steps (23 atoms): 43 s on 16 vCPUs (AMD EPYC).", "r²SCAN+rVV10 single point of a molecule in the DFT code, with a search for lower electronic states (23 atoms): 45 s on 16 vCPUs (AMD EPYC).", "search for the step's paths with the learned potential PET-MAD and D3(BJ), 3 runs (164 atoms): 4,552 to 13,008 s each on 16 vCPUs (AMD EPYC, Intel Xeon).", "first guesses at the step's saddles with the learned potential PET-MAD and D3(BJ), 3 runs (164 atoms): 759 to 1,139 s each on 16 vCPUs (AMD EPYC).", "searches for saddles and their ends with a learned potential, and not DFT, 9 runs (164 atoms): 22 to 603 s each on one shared H100.", "turning groups about their bonds, with no energies, 3 runs: 3 to 4 s each on 4 vCPUs (AMD EPYC, Intel Xeon).", "checks of the proposed structures with the learned potential PET-MAD and D3(BJ), 3 runs (164 atoms): 440 to 1,070 s each on 8 vCPUs (AMD EPYC).", "r²SCAN+rVV10 search for saddles and their ends in the DFT code, with the learned potential PET-MAD choosing the steps, 3 runs (164 atoms): 856 to 3,747 s each on 32 vCPUs (AMD EPYC, Intel Xeon).", "r²SCAN+rVV10 search for saddles and their ends in the DFT code, with the learned potential PET-MAD choosing the steps, 6 runs (164 atoms): 1,542 to 3,672 s each on 16 vCPUs (AMD EPYC, Intel Xeon).", "rev-vdW-DF2 single point of a molecule in the DFT code, with a search for lower electronic states (23 atoms): 19 s on 16 vCPUs (AMD EPYC).", "optB88-vdW single point of a molecule in the DFT code, with a search for lower electronic states (23 atoms): 19 s on 16 vCPUs (AMD EPYC).", "HSE06-D3(BJ) single point of a molecule in the DFT code, with a search for lower electronic states (23 atoms): 10 s on one H200.", "ωB97M-V single point of a molecule in the DFT code, with a search for lower electronic states (23 atoms): 23 s on one H200.", "rev-vdW-DF2 single point, with a search for lower electronic states, 3 runs (141 to 164 atoms): 31 to 269 s each on 16 vCPUs (AMD EPYC, Intel Xeon).", "optB88-vdW single point, with a search for lower electronic states, 3 runs (141 to 164 atoms): 55 to 253 s each on 16 vCPUs (Intel Xeon).", "HSE06-D3(BJ) single point, with a search for lower electronic states, 3 runs (141 to 164 atoms): 244 to 482 s each on 16 vCPUs (AMD EPYC, Intel Xeon).", "ωB97M-V single point, with a search for lower electronic states, 2 runs (141 to 164 atoms): 1,128 to 1,601 s each on 16 vCPUs (Intel Xeon).", "rev-vdW-DF2 single points on 4 structures in the DFT code, with a search for lower electronic states, 2 runs (164 atoms): 351 to 686 s each on 16 vCPUs (AMD EPYC, Intel Xeon).", "optB88-vdW single points on 4 structures in the DFT code, with a search for lower electronic states, 2 runs (164 atoms): 253 to 677 s each on 16 vCPUs (AMD EPYC, Intel Xeon).", "HSE06-D3(BJ) single points on 4 structures in the DFT code, with a search for lower electronic states, 2 runs (164 atoms): 1,182 to 1,430 s each on 16 vCPUs (AMD EPYC).", "ωB97M-V single points on 4 structures in the DFT code, with a search for lower electronic states, 2 runs (164 atoms): 4,735 to 10,076 s each on 16 vCPUs (AMD EPYC, Intel Xeon).", "r²SCAN+rVV10 relaxation of a molecule in the DFT code, with the learned potential PET-MAD choosing the steps (2 atoms): 24 s on 8 vCPUs (AMD EPYC).", "r²SCAN+rVV10 single point of a molecule in the DFT code, with a search for lower electronic states (2 atoms): 24 s on 8 vCPUs (AMD EPYC).", "rev-vdW-DF2 single point of a molecule in the DFT code, with a search for lower electronic states (2 atoms): 21 s on 8 vCPUs (AMD EPYC).", "optB88-vdW single point of a molecule in the DFT code, with a search for lower electronic states (2 atoms): 21 s on 8 vCPUs (AMD EPYC).", "HSE06-D3(BJ) single point of a molecule in the DFT code, with a search for lower electronic states (2 atoms): 22 s on 8 vCPUs (AMD EPYC).", "ωB97M-V single point of a molecule in the DFT code, with a search for lower electronic states (2 atoms): 44 s on 8 vCPUs (AMD EPYC).", "rev-vdW-DF2 single points on 5 structures in the DFT code, with a search for lower electronic states (164 atoms): 420 s on 16 vCPUs (Intel Xeon).", "optB88-vdW single points on 5 structures in the DFT code, with a search for lower electronic states (164 atoms): 269 s on 16 vCPUs (AMD EPYC).", "HSE06-D3(BJ) single points on 5 structures in the DFT code, with a search for lower electronic states (164 atoms): 3,427 s on 16 vCPUs (Intel Xeon).", "ωB97M-V single points on 5 structures in the DFT code, with a search for lower electronic states (164 atoms): 12,644 s on 16 vCPUs (Intel Xeon).", "r²SCAN+rVV10 force constants by finite differences in the DFT code, 14 runs (23 to 164 atoms): 101 to 3,125 s each on 16 vCPUs (AMD EPYC, Intel Xeon).", "a run of the DFT code that needed more memory (164 atoms): 772 s on 16 vCPUs (Intel Xeon).", "ωB97M-V single point, with a search for lower electronic states (164 atoms): 609 s on 32 vCPUs (AMD EPYC).", "r²SCAN+rVV10 force constants by finite differences in the DFT code (2 atoms): 132 s on 8 vCPUs (Intel Xeon)."]}